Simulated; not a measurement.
{"formula": "SrSiH", "space_group": "R-3m", "property": "electric field gradients and quadrupole couplings", "method": {"name": "r²SCAN", "program": "dft", "known_error": "In our tests on 74 crystals, 83 quadrupole couplings of various elements lay typically 10% from the measured ones, and within 25% four times in five, though small ones can be far off."}, "notes": ["The gradients are for atoms at rest. Vzz is the tensor's principal value of largest size. A coupling is the size of eQVzz/h, for the isotope's tabulated quadrupole moment Q (Stone, IAEA, INDC(NDS)-0833, 2021).", "Our tests had no ²H."], "caution": "Some of these results are doubtful; see the notes after them.", "structure": {"cell": {"a": 4.021, "c": 25.579}, "sites": [["Sr", "6c", 0, 0, 0.0999], ["Si", "6c", 0, 0, 0.3485], ["H", "6c", 0, 0, 0.1983]], "relaxed_in": "r²SCAN", "starting_structure": "a calculated one from the Alexandria database"}, "values": {"sites": {"Sr": {"Vzz_1e21_V_per_m2": 0.96, "asymmetry": 0.0, "isotope": "87Sr", "quadrupole_coupling_size_MHz": 7.09, "highest_NQR_line_MHz": 1.18}, "Si": {"Vzz_1e21_V_per_m2": -2.98, "asymmetry": 0.0}, "H": {"Vzz_1e21_V_per_m2": -0.01}}}, "ground_state": {"method": "r²SCAN", "program": "dft", "energy_above_hull_meV_per_atom": 32, "magnetic_order": "none"}, "notes_on_the_results": {"notes": ["At Sr and Si, a coarser mesh of k-points may change the gradient by up to a quarter, or by 0.04 × 10²¹ V/m² where it is small.", "At H the asymmetry comes out as 0.00, with Vzz along c (towards a neighbouring Sr), and 2H's coupling and highest NQR line as 0.0006 and 0.0005 MHz. Only Vzz is given as a value, and it shows only that the gradient is near zero, since in a metal so small a one may be mostly the k-mesh's noise."]}, "run_times": {"this_property": ["r²SCAN single point with electric field gradients (6 atoms, 3,200 k-points): 6 s on 16 vCPUs (Intel Xeon).", "r²SCAN single point with electric field gradients (6 atoms, 2,000 k-points): 7 s on 4 vCPUs (AMD EPYC).", "Together these used 2.1 vCPU-minutes."]}}